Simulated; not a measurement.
{"formula": "Mg3Mo2O8(OH)2", "space_group": "P2_1/c", "property": "spin–orbit splittings at the band edges", "method": {"name": "r²SCAN with spin–orbit coupling", "program": "dft", "known_error": "In our tests on 11 semiconductors with no atom heavier than tellurium, r²SCAN's split-off energies were typically 5% under the measured ones (in Carrier and Wei, arXiv:cond-mat/0403409), while its gaps are usually too narrow, and its spin splittings have had only one test against measurement (Sakano et al., arXiv:1205.3005)."}, "notes": ["The bands, and so the gap, were made self-consistent with spin–orbit coupling, with no atom moved.", "The crystal has an inversion, which with time reversal keeps every level twofold, so no band's spins are split.", "Coordinates of k are in the reciprocal axes of the conventional cell.", "The remaining notes are on the crystal's structure and ground state.", "In a wide-gap oxide of Ti, V, Nb, Ta, Mo or W, the gap in r²SCAN is typically 0 to 15% below the measured edge of absorption, by our tests."], "values": {"r²SCAN_gap_without_the_coupling_eV": 4.52, "r²SCAN_gap_with_the_coupling_eV": 4.52, "valence_top_at": "near k = (0.42, 0, 0.17)", "conduction_bottom_at": "zone-boundary point k = (0.5, 0, 0)", "valence_spin_splitting_meV": 0, "valence_spin_splitting_coefficient_α_eV_Å": 0, "conduction_spin_splitting_meV": 0, "conduction_spin_splitting_coefficient_α_eV_Å": 0}, "structure": {"cell": {"a": 5.337, "b": 14.672, "c": 6.766, "beta": 127.63}, "sites": [["Mg", "2a", 0, 0, 0], ["Mg", "4e", 0.4119, 0.0992, 0.5172], ["Mo", "4e", 0.3964, 0.6537, 0.3759], ["O", "4e", 0.0212, 0.6416, 0.0881], ["O", "4e", 0.1922, 0.5245, 0.8573], ["O", "4e", 0.3129, 0.1095, 0.1505], ["O", "4e", 0.3999, 0.5887, 0.601], ["O", "4e", 0.4571, 0.7312, 0.9572], ["H", "4e", 0.0691, 0.5553, 0.8978]], "relaxed_in": "r²SCAN", "starting_structure": "a guess, made by putting other elements into another crystal's structure, and relaxing or resizing it with learned potentials"}, "ground_state": {"method": "r²SCAN", "program": "dft", "energy_above_hull_meV_per_atom": 0, "magnetic_order": "none"}, "notes_on_the_results": {"notes": ["Without the coupling, neither edge is a threefold level that lies clear of the other bands, so no split-off energy is given."]}, "run_times": {"this_property": ["r²SCAN+SOC single point with band energies (34 atoms, 24 k-points, with a search for the band edges over many further k-points): 26 s on 16 vCPUs (Intel Xeon)."]}}